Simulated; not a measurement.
{"material": "Si₀.₁₂₅Ge₀.₈₇₅/Si₀.₇₅Ge₀.₁₅₆₂₅Sn₀.₀₉₃₇₅ on Si₀.₅Ge₀.₅(001)", "family": "junctions of silicon, germanium and tin", "design": {"substrate": "Si0.5Ge0.5", "face": "001", "first": "Si0.125Ge0.875", "second": "Si0.75Ge0.15625Sn0.09375"}, "junction": "Si₀.₁₂₅Ge₀.₈₇₅/Si₀.₇₅Ge₀.₁₅₆₂₅Sn₀.₀₉₃₇₅ on Si₀.₅Ge₀.₅(001)", "substrate": "Si0.5Ge0.5", "face": "001", "method": "VASP. Each layer is strained to the substrate's lattice and relaxed in r²SCAN+rVV10. Its band edges are HSE06's, plus the shift that spin–orbit coupling gives the valence edge in r²SCAN. A superlattice of the two, relaxed in r²SCAN, lines them up. An alloy's conduction edge is the centre of its lowest unfolded valley. Its valence edge comes from the centre of its cell's three top levels, split again by the standard three-band formula, with its parents' calculated splitting under this strain and the cell's own strength of spin–orbit coupling.", "check_against_measurements": {"summary": "Against 19 measured junctions on (001), the barrier for holes missed by 0.10 eV on average, which passed narrowly. Most were measured by only one laboratory each, 17 have pure silicon as one side, and only three differ in tin, by up to 10%. The four barriers for electrons all join silicon to alloys with at most 35% germanium, so those in germanium-rich or tin alloys are unchecked, as are junctions of germanium with its tin alloys, the (110) face and the gaps.", "properties": {"barrier for holes": {"bar": "met", "least_change_taken_as_resolved": "0.2 eV"}, "barrier for electrons": {"bar": "missed, with only four measured junctions against the six needed, though those were 0.05 eV off on average", "least_change_taken_as_resolved": "0.2 eV"}}}, "limits": "The atoms are at rest and the interfaces abrupt. Each layer is taken as coherent and uniform, whether or not it could be grown so. This method's gaps are mostly too small, by up to about 0.3 eV in cubic III–V compounds, 0.5 in cubic II–VI ones and 0.9 in ZnO, so it can close a narrow gap that is really open. Against the centre of the top levels in cells of 256 atoms, in r²SCAN without spin–orbit coupling, an alloy's valence edge was mostly within 0.04 eV, but up to 0.12 too low in alloys of very unlike anions, whose highest, partly localised level lay up to 0.18 above it. The small cell also mixes the valleys, so the conduction edge can lie 0.3 eV above the cell's lowest level, and is then uncertain by about 0.1.", "definition": "A barrier is the step in energy that a carrier meets in passing from the first layer into the second, as the mean of the superlattice's two interfaces. For electrons it is the second layer's conduction edge less the first's, and for holes the first layer's valence edge less the second's.", "barriers_eV": {"HSE06": {"electrons": -0.309, "holes": 0.35}, "HSE06 with spin–orbit coupling": {"electrons": -0.309, "holes": 0.371}}, "alignment_as_calculated": "of type II, with electrons in the second layer and holes in the first, whose edges lie 0.47 eV apart", "first_layer": {"material": "Si0.125Ge0.875", "cell": "one special quasirandom structure of 32 atoms", "unstrained_a_by_Vegards_law_A": 5.623, "mean_strain_in_plane_percent": -1.46, "strain_along_growth_axis_percent": 0.97, "mean_tensile_stress_in_plane_GPa": -2.2, "mean_bond_lengths_A": {"Ge–Ge": 2.429, "Si–Ge": 2.391, "Si–Si": 2.357}, "band_gap_eV": {"HSE06": 0.864, "HSE06 with spin–orbit coupling": 0.777}, "HSE06_valleys_above_conduction_edge_eV": {"Δ": [0.0, 0.0, 0.22], "L": [0.09, 0.07, 0.08, 0.07], "X": [0.18, 0.16, 0.33], "Γ": [0.54]}, "splitting_of_top_two_valence_bands_from_its_parents_under_this_strain_eV": 0.101, "small_cells_own_highest_level_above_the_valence_edge_eV": -0.004, "structure_before_relaxing": {"cell_A": [[7.836, 0.0, 0.0], [0.0, 7.836, 0.0], [0.0, 0.0, 11.402]], "symbols": ["Si", "Si", "Ge", "Ge", "Ge", "Ge", "Ge", "Ge", "Ge", "Ge", "Ge", "Ge", "Ge", "Ge", "Ge", "Ge", "Ge", "Ge", "Ge", "Si", "Ge", "Ge", "Ge", "Si", "Ge", "Ge", "Ge", "Ge", "Ge", "Ge", "Ge", "Ge"], "positions_A": [[0.0, 0.0, 0.713], [1.959, 0.0, 2.138], [1.959, 1.959, 3.563], [0.0, 1.959, 4.989], [0.0, 0.0, 6.414], [1.959, 0.0, 7.839], [1.959, 1.959, 9.264], [0.0, 1.959, 10.69], [0.0, 3.918, 0.713], [1.959, 3.918, 2.138], [1.959, 5.877, 3.563], [0.0, 5.877, 4.989], [0.0, 3.918, 6.414], [1.959, 3.918, 7.839], [1.959, 5.877, 9.264], [0.0, 5.877, 10.69], [3.918, 0.0, 0.713], [5.877, 0.0, 2.138], [5.877, 1.959, 3.563], [3.918, 1.959, 4.989], [3.918, 0.0, 6.414], [5.877, 0.0, 7.839], [5.877, 1.959, 9.264], [3.918, 1.959, 10.69], [3.918, 3.918, 0.713], [5.877, 3.918, 2.138], [5.877, 5.877, 3.563], [3.918, 5.877, 4.989], [3.918, 3.918, 6.414], [5.877, 3.918, 7.839], [5.877, 5.877, 9.264], [3.918, 5.877, 10.69]]}, "structure_after_relaxing": {"cell_A": [[7.836, 0.0, 0.0], [0.0, 7.836, 0.0], [0.0, 0.0, 11.355]], "symbols": ["Si", "Si", "Ge", "Ge", "Ge", "Ge", "Ge", "Ge", "Ge", "Ge", "Ge", "Ge", "Ge", "Ge", "Ge", "Ge", "Ge", "Ge", "Ge", "Si", "Ge", "Ge", "Ge", "Si", "Ge", "Ge", "Ge", "Ge", "Ge", "Ge", "Ge", "Ge"], "positions_A": [[0.025, 0.006, 0.737], [1.942, 0.008, 2.108], [1.982, 1.927, 3.542], [0.004, 1.955, 4.961], [0.0, 0.005, 6.393], [1.967, 0.009, 7.807], [1.982, 1.956, 9.255], [0.004, 1.929, 10.673], [0.0, 3.914, 0.716], [1.967, 3.909, 2.129], [1.96, 5.907, 3.512], [0.005, 5.881, 4.962], [0.005, 3.913, 6.388], [1.963, 3.909, 7.812], [1.96, 5.881, 9.225], [0.005, 5.908, 10.674], [3.892, 0.026, 0.71], [5.896, 0.008, 2.107], [5.854, 1.954, 3.565], [3.913, 1.95, 4.955], [3.918, 0.028, 6.365], [5.869, 0.009, 7.806], [5.855, 1.951, 9.261], [3.915, 1.954, 10.651], [3.918, 3.892, 0.687], [5.869, 3.91, 2.13], [5.876, 5.882, 3.538], [3.912, 5.886, 4.956], [3.913, 3.891, 6.358], [5.873, 3.909, 7.812], [5.878, 5.885, 9.23], [3.915, 5.882, 10.65]]}}, "second_layer": {"material": "Si0.75Ge0.15625Sn0.09375", "cell": "one special quasirandom structure of 32 atoms", "unstrained_a_by_Vegards_law_A": 5.569, "mean_strain_in_plane_percent": -0.5, "strain_along_growth_axis_percent": 0.18, "mean_tensile_stress_in_plane_GPa": -0.7, "mean_bond_lengths_A": {"Ge–Ge": 2.452, "Ge–Sn": 2.565, "Si–Ge": 2.402, "Si–Si": 2.366, "Si–Sn": 2.523, "Sn–Sn": 2.692}, "band_gap_eV": {"HSE06": 0.905, "HSE06 with spin–orbit coupling": 0.839}, "HSE06_valleys_above_conduction_edge_eV": {"Δ": [0.02, 0.01, 0.0], "X": [0.11, 0.06, 0.06], "L": [0.69, 0.65, 0.7, 0.7], "Γ": [1.76]}, "splitting_of_top_two_valence_bands_from_its_parents_under_this_strain_eV": 0.041, "small_cells_own_highest_level_above_the_valence_edge_eV": 0.064, "structure_before_relaxing": {"cell_A": [[7.836, 0.0, 0.0], [0.0, 7.836, 0.0], [0.0, 0.0, 11.191]], "symbols": ["Ge", "Si", "Si", "Si", "Si", "Si", "Si", "Ge", "Si", "Ge", "Si", "Si", "Si", "Ge", "Ge", "Si", "Si", "Si", "Si", "Si", "Si", "Si", "Si", "Si", "Si", "Sn", "Sn", "Si", "Si", "Si", "Si", "Sn"], "positions_A": [[0.0, 0.0, 0.699], [1.959, 0.0, 2.098], [1.959, 1.959, 3.497], [0.0, 1.959, 4.896], [0.0, 0.0, 6.295], [1.959, 0.0, 7.694], [1.959, 1.959, 9.093], [0.0, 1.959, 10.491], [0.0, 3.918, 0.699], [1.959, 3.918, 2.098], [1.959, 5.877, 3.497], [0.0, 5.877, 4.896], [0.0, 3.918, 6.295], [1.959, 3.918, 7.694], [1.959, 5.877, 9.093], [0.0, 5.877, 10.491], [3.918, 0.0, 0.699], [5.877, 0.0, 2.098], [5.877, 1.959, 3.497], [3.918, 1.959, 4.896], [3.918, 0.0, 6.295], [5.877, 0.0, 7.694], [5.877, 1.959, 9.093], [3.918, 1.959, 10.491], [3.918, 3.918, 0.699], [5.877, 3.918, 2.098], [5.877, 5.877, 3.497], [3.918, 5.877, 4.896], [3.918, 3.918, 6.295], [5.877, 3.918, 7.694], [5.877, 5.877, 9.093], [3.918, 5.877, 10.491]]}, "structure_after_relaxing": {"cell_A": [[7.836, 0.0, 0.0], [0.0, 7.836, 0.0], [0.0, 0.0, 11.158]], "symbols": ["Ge", "Si", "Si", "Si", "Si", "Si", "Si", "Ge", "Si", "Ge", "Si", "Si", "Si", "Ge", "Ge", "Si", "Si", "Si", "Si", "Si", "Si", "Si", "Si", "Si", "Si", "Sn", "Sn", "Si", "Si", "Si", "Si", "Sn"], "positions_A": [[0.012, 0.005, 0.703], [1.965, 0.021, 2.156], [1.939, 1.938, 3.541], [0.009, 1.933, 4.907], [0.03, 0.036, 6.301], [1.948, 0.056, 7.637], [1.987, 1.909, 9.035], [0.032, 1.962, 10.381], [0.108, 3.933, 0.564], [1.932, 3.903, 2.127], [1.965, 5.9, 3.528], [0.124, 5.893, 5.005], [-0.004, 3.876, 6.258], [1.953, 3.852, 7.644], [1.862, 5.919, 8.954], [-0.005, 5.888, 10.416], [3.902, 0.144, 0.79], [5.868, 0.14, 2.063], [5.891, 1.856, 3.613], [3.907, 1.936, 4.91], [3.892, 0.014, 6.32], [5.895, 0.011, 7.641], [5.853, 1.956, 9.033], [3.886, 1.926, 10.411], [3.793, 3.78, 0.65], [5.892, 3.793, 2.018], [5.867, 5.981, 3.586], [3.79, 5.889, 5.013], [3.927, 3.897, 6.276], [5.891, 3.902, 7.633], [5.987, 5.875, 8.957], [3.937, 5.91, 10.463]]}}, "superlattice_before_relaxing": {"cell_A": [[7.836, 0.0, 0.0], [0.0, 7.836, 0.0], [0.0, 0.0, 33.769]], "symbols": ["Si", "Si", "Ge", "Ge", "Ge", "Ge", "Ge", "Ge", "Ge", "Ge", "Ge", "Ge", "Ge", "Ge", "Ge", "Ge", "Ge", "Ge", "Ge", "Si", "Ge", "Ge", "Ge", "Si", "Ge", "Ge", "Ge", "Ge", "Ge", "Ge", "Ge", "Ge", "Si", "Si", "Ge", "Ge", "Ge", "Ge", "Ge", "Ge", "Ge", "Ge", "Ge", "Si", "Ge", "Ge", "Ge", "Ge", "Ge", "Si", "Si", "Si", "Si", "Si", "Si", "Ge", "Si", "Ge", "Si", "Si", "Si", "Ge", "Ge", "Si", "Si", "Si", "Si", "Si", "Si", "Si", "Si", "Si", "Si", "Sn", "Sn", "Si", "Si", "Si", "Si", "Sn", "Ge", "Si", "Si", "Si", "Si", "Ge", "Si", "Si", "Si", "Si", "Si", "Si", "Si", "Sn", "Sn", "Si"], "positions_A": [[0.025, 0.006, 0.737], [1.942, 0.008, 2.108], [1.982, 1.927, 3.542], [0.004, 1.955, 4.961], [0.0, 0.005, 6.393], [1.967, 0.009, 7.807], [1.982, 1.956, 9.255], [0.004, 1.929, 10.673], [0.0, 3.914, 0.716], [1.967, 3.909, 2.129], [1.96, 5.907, 3.512], [0.005, 5.881, 4.962], [0.005, 3.913, 6.388], [1.963, 3.909, 7.812], [1.96, 5.881, 9.225], [0.005, 5.908, 10.674], [3.892, 0.026, 0.71], [5.896, 0.008, 2.107], [5.854, 1.954, 3.565], [3.913, 1.95, 4.955], [3.918, 0.028, 6.365], [5.869, 0.009, 7.806], [5.855, 1.951, 9.261], [3.915, 1.954, 10.651], [3.918, 3.892, 0.687], [5.869, 3.91, 2.13], [5.876, 5.882, 3.538], [3.912, 5.886, 4.956], [3.913, 3.891, 6.358], [5.873, 3.909, 7.812], [5.878, 5.885, 9.23], [3.915, 5.882, 10.65], [0.025, 0.006, 12.092], [1.942, 0.008, 13.462], [1.982, 1.927, 14.896], [0.004, 1.955, 16.315], [0.0, 3.914, 12.071], [1.967, 3.909, 13.484], [1.96, 5.907, 14.867], [0.005, 5.881, 16.316], [3.892, 0.026, 12.064], [5.896, 0.008, 13.462], [5.854, 1.954, 14.919], [3.913, 1.95, 16.309], [3.918, 3.892, 12.041], [5.869, 3.91, 13.485], [5.876, 5.882, 14.892], [3.912, 5.886, 16.311], [0.012, 0.005, 17.735], [1.965, 0.021, 19.188], [1.939, 1.938, 20.573], [0.009, 1.933, 21.938], [0.03, 0.036, 23.333], [1.948, 0.056, 24.669], [1.987, 1.909, 26.067], [0.032, 1.962, 27.413], [0.108, 3.933, 17.596], [1.932, 3.903, 19.158], [1.965, 5.9, 20.56], [0.124, 5.893, 22.037], [7.832, 3.876, 23.289], [1.953, 3.852, 24.676], [1.862, 5.919, 25.986], [7.831, 5.888, 27.448], [3.902, 0.144, 17.822], [5.868, 0.14, 19.094], [5.891, 1.856, 20.644], [3.907, 1.936, 21.941], [3.892, 0.014, 23.352], [5.895, 0.011, 24.673], [5.853, 1.956, 26.065], [3.886, 1.926, 27.443], [3.793, 3.78, 17.682], [5.892, 3.793, 19.049], [5.867, 5.981, 20.618], [3.79, 5.889, 22.044], [3.927, 3.897, 23.308], [5.891, 3.902, 24.665], [5.987, 5.875, 25.989], [3.937, 5.91, 27.494], [0.012, 0.005, 28.893], [1.965, 0.021, 30.346], [1.939, 1.938, 31.731], [0.009, 1.933, 33.097], [0.108, 3.933, 28.754], [1.932, 3.903, 30.317], [1.965, 5.9, 31.718], [0.124, 5.893, 33.195], [3.902, 0.144, 28.98], [5.868, 0.14, 30.253], [5.891, 1.856, 31.803], [3.907, 1.936, 33.1], [3.793, 3.78, 28.84], [5.892, 3.793, 30.208], [5.867, 5.981, 31.776], [3.79, 5.889, 33.203]]}, "superlattice_after_relaxing": {"cell_A": [[7.836, 0.0, 0.0], [0.0, 7.836, 0.0], [0.0, 0.0, 33.769]], "symbols": ["Si", "Si", "Ge", "Ge", "Ge", "Ge", "Ge", "Ge", "Ge", "Ge", "Ge", "Ge", "Ge", "Ge", "Ge", "Ge", "Ge", "Ge", "Ge", "Si", "Ge", "Ge", "Ge", "Si", "Ge", "Ge", "Ge", "Ge", "Ge", "Ge", "Ge", "Ge", "Si", "Si", "Ge", "Ge", "Ge", "Ge", "Ge", "Ge", "Ge", "Ge", "Ge", "Si", "Ge", "Ge", "Ge", "Ge", "Ge", "Si", "Si", "Si", "Si", "Si", "Si", "Ge", "Si", "Ge", "Si", "Si", "Si", "Ge", "Ge", "Si", "Si", "Si", "Si", "Si", "Si", "Si", "Si", "Si", "Si", "Sn", "Sn", "Si", "Si", "Si", "Si", "Sn", "Ge", "Si", "Si", "Si", "Si", "Ge", "Si", "Si", "Si", "Si", "Si", "Si", "Si", "Sn", "Sn", "Si"], "positions_A": [[0.076, 0.01, 0.765], [1.937, 0.029, 2.184], [1.979, 1.936, 3.6], [-0.02, 1.959, 4.972], [-0.009, 0.003, 6.399], [1.965, 0.011, 7.814], [1.981, 1.956, 9.273], [-0.002, 1.936, 10.695], [0.028, 3.895, 0.684], [1.96, 3.88, 2.152], [1.955, 5.892, 3.527], [-0.004, 5.874, 4.967], [-0.006, 3.913, 6.401], [1.962, 3.908, 7.821], [1.958, 5.881, 9.24], [-0.006, 5.904, 10.687], [3.829, 0.018, 0.738], [5.89, -0.003, 2.076], [5.848, 1.954, 3.534], [3.929, 1.955, 4.968], [3.923, 0.024, 6.37], [5.867, 0.007, 7.821], [5.855, 1.955, 9.273], [3.92, 1.959, 10.666], [3.88, 3.886, 0.668], [5.867, 3.915, 2.084], [5.875, 5.876, 3.521], [3.917, 5.878, 4.957], [3.921, 3.891, 6.371], [5.871, 3.911, 7.827], [5.878, 5.882, 9.239], [3.923, 5.881, 10.66], [0.008, 0.003, 12.096], [1.942, 0.0, 13.418], [1.989, 1.897, 14.841], [0.07, 1.961, 16.311], [-0.007, 3.921, 12.106], [1.975, 3.925, 13.503], [1.967, 5.948, 14.866], [0.035, 5.898, 16.342], [3.911, 0.027, 12.068], [5.897, 0.015, 13.504], [5.852, 1.955, 14.985], [3.852, 1.928, 16.322], [3.925, 3.896, 12.061], [5.861, 3.912, 13.535], [5.872, 5.891, 14.949], [3.885, 5.929, 16.362], [0.033, 0.031, 17.803], [1.994, 0.007, 19.213], [1.977, 1.941, 20.569], [0.006, 1.934, 21.893], [0.029, 0.046, 23.314], [1.946, 0.059, 24.659], [1.987, 1.911, 26.058], [0.027, 1.962, 27.396], [0.14, 3.913, 17.654], [1.975, 3.921, 19.175], [1.974, 5.9, 20.586], [0.125, 5.891, 22.04], [7.83, 3.866, 23.271], [1.951, 3.848, 24.663], [1.86, 5.917, 25.974], [7.826, 5.884, 27.43], [3.883, 0.055, 17.773], [5.842, 0.119, 19.08], [5.863, 1.858, 20.609], [3.917, 1.937, 21.953], [3.898, 0.014, 23.354], [5.899, 0.015, 24.664], [5.853, 1.958, 26.051], [3.89, 1.931, 27.43], [3.781, 3.888, 17.613], [5.868, 3.807, 19.018], [5.871, 5.973, 20.619], [3.801, 5.888, 22.055], [3.933, 3.897, 23.31], [5.897, 3.898, 24.654], [5.99, 5.873, 25.97], [3.942, 5.903, 27.481], [0.003, 0.002, 28.866], [1.96, 0.02, 30.302], [1.922, 1.926, 31.692], [0.031, 1.893, 33.113], [0.095, 3.932, 28.735], [1.918, 3.898, 30.288], [1.956, 5.906, 31.667], [0.145, 5.926, 33.169], [3.906, 0.145, 28.957], [5.869, 0.139, 30.237], [5.905, 1.838, 31.811], [3.882, 1.924, 33.041], [3.803, 3.776, 28.841], [5.902, 3.789, 30.223], [5.869, 5.992, 31.775], [3.763, 5.893, 33.15]]}, "run_times": ["r²SCAN+rVV10 relaxation of a strained layer in VASP, 2 runs (32 atoms): 1,060 to 1,251 s each on 16 vCPUs (AMD EPYC).", "r²SCAN and HSE06 levels of a strained layer in VASP, 2 runs (32 atoms): 1,047 to 2,819 s each on 16 vCPUs (AMD EPYC).", "r²SCAN levels of a strained layer, without and with spin–orbit coupling, in VASP, 2 runs (32 atoms): 472 to 746 s each on 16 vCPUs (AMD EPYC).", "r²SCAN relaxation of the superlattice in VASP (96 atoms): 1,830 s on 60 vCPUs (Intel Xeon)."]}